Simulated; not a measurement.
{"formula": "Sc4Mo2Zn3C3", "space_group": "C2/c", "property": "plasma frequency and Fermi velocity", "method": {"name": "r²SCAN", "program": "The DFT code and BoltzTraP2 26.3.1", "known_error": "In our tests on 28 metals, its plasma frequencies missed the measured ones by 13% in the median and were mostly too high, most of all in the magnets Fe and FeSn, at 1.7 and 2.6 times the measured."}, "notes": ["BoltzTraP2 interpolated the bands from 3128 irreducible k-points. The sums over the Fermi surface are at 300 K, without spin–orbit coupling. The plasma frequency is Drude's, unscreened. All electrons are taken to have one mean free path λ, which isn't calculated. Correlations that make electrons heavier are left out."], "values": {"plasma_frequency_eV": 2.06, "rms_fermi_velocity_1e5_m_per_s": 2.3, "resistivity_times_mean_free_path_1e-16_ohm_m2": 29.1, "lowest_plasma_frequency_eV": 2.04, "highest_plasma_frequency_eV": 2.12, "resistivity_times_mean_free_path_along_best_axis_1e-16_ohm_m2": 26.4, "resistivity_times_mean_free_path_along_worst_axis_1e-16_ohm_m2": 31.3}, "structure": {"cell": {"a": 9.656, "b": 5.611, "c": 14.022, "beta": 104.65}, "sites": [["Sc", "8f", 0.1178, 0.07, 0.0973], ["Sc", "8f", 0.2081, 0.092, 0.4027], ["Mo", "8f", 0.0634, 0.411, 0.9294], ["Zn", "4e", 0, 0.8413, 0.25], ["Zn", "8f", 0.1289, 0.4543, 0.248], ["C", "4c", 0.25, 0.25, 0], ["C", "8f", 0.0791, 0.2614, 0.4998]], "relaxed_in": "r²SCAN", "starting_structure": "a calculated one from the Open Quantum Materials Database"}, "ground_state": {"method": "r²SCAN", "program": "dft", "energy_above_hull_meV_per_atom": 46, "magnetic_order": "none"}, "notes_on_the_results": {"notes": ["The plasma frequency is 2.12 eV at 22° from the normal to the bc plane and 2.04 across that direction, with a root mean square of 2.06. On their own k-mesh, these sums have 0.47 states per eV and atom at the Fermi level.", "The resistivity times λ is 26.4 × 10⁻¹⁶ Ω m² at 19° from the normal to the bc plane, 30.1 at 19° from c and 31.3 along b, with a harmonic mean of 29.1."]}, "run_times": {"this_property": ["r²SCAN single point with band energies, 12 runs (24 atoms, 144 k-points): from 36 s (bands at 468 k-points) to 4.0 min (bands at 1,043 k-points) on 16 vCPUs, summing to 18 min.", "BoltzTraP2, band interpolation and Boltzmann transport, 5 runs (24 atoms, 9 bands): from 4 s (70 irreducible k-points) to 57 s (3,128 irreducible k-points) on 4 vCPUs (Intel Xeon), summing to 78 s.", "Together these used 4.9 vCPU-hours."]}}